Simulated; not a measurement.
{"formula": "Ba2CrO4", "space_group": "Pnma", "property": "Raman spectrum", "method": {"name": "harmonic modes at Γ, from force constants by displacements in r²SCAN+U, and Raman tensors by perturbation theory in PBEsol, with Placzek's formula for a powder's areas at 532 nm and 300 K, off resonance", "program": "The DFT code, with our own scripts for the modes, their symmetries and their areas", "known_error": "In our tests on 11 magnets with a gap, ten of them with a U, half of 62 measured Raman lines were met within 1.2%, and nine in ten within 3.8%."}, "notes": ["Strongest means of largest area. Widths aren't calculated, and a narrow line may stand taller.", "At third order the DFT code takes a magnet only in a GGA without a U, whose gap is usually far too narrow, and the response may then be several times too large. So the lines' areas, the permittivity and any longitudinal frequency are unsettled, and nothing that rests on them counts as a value.", "Only a few kinds of bond are examined in naming a mode's motion, so it may also stretch others.", "The magnetic order has less symmetry than the atoms, and the modes are averaged over its domains, so any splitting that it causes is left out.", "Scattering by magnons is left out.", "Wavevectors q are in the reciprocal axes of the conventional cell.", "The remaining notes are on the crystal's structure and ground state.", "In our tests on oxides, the gap in r²SCAN with a U missed measured ones by 0.5 eV on average, and was about as often too wide as too narrow.", "r²SCAN+U can choose the wrong magnetic order, or give one to a crystal that really has none."], "caution": "Some of these results are doubtful; see the notes after them.", "structure": {"cell": {"a": 7.637, "b": 5.9, "c": 10.526}, "sites": [["Ba", "4c", 0.0059, 0.25, 0.1961], ["Ba", "4c", 0.3494, 0.25, 0.9262], ["Cr", "4c", 0.2816, 0.25, 0.5783], ["O", "4c", 0.0107, 0.25, 0.9197], ["O", "4c", 0.1888, 0.25, 0.4217], ["O", "8d", 0.1915, 0.0046, 0.648]], "relaxed_in": "r²SCAN+U (U = 1 eV on Cr)", "starting_structure": "a calculated one from the Materials Project"}, "values": {"lines_allowed_by_symmetry": 42, "strongest_line_cm-1": null, "strongest_line_percent_of_area": null, "strongest_line_efficiency_1e-9_per_cm_per_sr": null, "total_efficiency_1e-9_per_cm_per_sr": null, "lines": [{"frequency_cm-1": 55, "symmetry": "Ag", "area_percent_of_strongest": null, "kinetic_energy_and_motion": "Ba 71%, O 23%"}, {"frequency_cm-1": 57, "symmetry": "B3g", "area_percent_of_strongest": null, "kinetic_energy_and_motion": "Ba 65%, O 33%"}, {"frequency_cm-1": 60, "symmetry": "B1g", "area_percent_of_strongest": null, "kinetic_energy_and_motion": "Ba 87%"}, {"frequency_cm-1": 62, "symmetry": "B2g", "area_percent_of_strongest": null, "kinetic_energy_and_motion": "Ba 91%"}, {"frequency_cm-1": 70, "symmetry": "B1g", "area_percent_of_strongest": null, "kinetic_energy_and_motion": "Ba 75%, O 17%"}, {"frequency_cm-1": 74, "symmetry": "B3g", "area_percent_of_strongest": null, "kinetic_energy_and_motion": "O 64%, Ba 36%; turns CrO₄ groups"}, {"frequency_cm-1": 87, "symmetry": "Ag", "area_percent_of_strongest": null, "kinetic_energy_and_motion": "Ba 92%"}, {"frequency_cm-1": 88, "symmetry": "B3g", "area_percent_of_strongest": null, "kinetic_energy_and_motion": "Ba 82%, O 15%"}, {"frequency_cm-1": 90, "symmetry": "Ag", "area_percent_of_strongest": null, "kinetic_energy_and_motion": "Ba 98%"}, {"frequency_cm-1": 91, "symmetry": "B2g", "area_percent_of_strongest": null, "kinetic_energy_and_motion": "Ba 91%"}, {"frequency_cm-1": 98, "symmetry": "Ag", "area_percent_of_strongest": null, "kinetic_energy_and_motion": "Ba 81%"}, {"frequency_cm-1": 115, "symmetry": "B2g", "area_percent_of_strongest": null, "kinetic_energy_and_motion": "Ba 89%"}, {"frequency_cm-1": 124, "symmetry": "B1g", "area_percent_of_strongest": null, "kinetic_energy_and_motion": "O 88%; turns CrO₄ groups"}, {"frequency_cm-1": 135, "symmetry": "Ag", "area_percent_of_strongest": null, "kinetic_energy_and_motion": "O 59%, Ba 33%"}, {"frequency_cm-1": 135, "symmetry": "B1g", "area_percent_of_strongest": null, "kinetic_energy_and_motion": "O 58%, Cr 23%, Ba 19%; shifts CrO₄ groups"}, {"frequency_cm-1": 135, "symmetry": "B3g", "area_percent_of_strongest": null, "kinetic_energy_and_motion": "O 68%, Cr 26%; shifts CrO₄ groups"}, {"frequency_cm-1": 136, "symmetry": "B2g", "area_percent_of_strongest": null, "kinetic_energy_and_motion": "Ba 56%, O 33%"}, {"frequency_cm-1": 157, "symmetry": "B2g", "area_percent_of_strongest": null, "kinetic_energy_and_motion": "O 67%, Ba 28%; turns CrO₄ groups"}, {"frequency_cm-1": 158, "symmetry": "B3g", "area_percent_of_strongest": null, "kinetic_energy_and_motion": "O 79%; turns CrO₄ groups"}, {"frequency_cm-1": 159, "symmetry": "Ag", "area_percent_of_strongest": null, "kinetic_energy_and_motion": "O 56%, Cr 36%; shifts CrO₄ groups"}, {"frequency_cm-1": 168, "symmetry": "B2g", "area_percent_of_strongest": null, "kinetic_energy_and_motion": "O 37%, Cr 32%, Ba 31%; shifts CrO₄ groups"}, {"frequency_cm-1": 177, "symmetry": "B1g", "area_percent_of_strongest": null, "kinetic_energy_and_motion": "O 91%; turns CrO₄ groups"}, {"frequency_cm-1": 187, "symmetry": "Ag", "area_percent_of_strongest": null, "kinetic_energy_and_motion": "O 58%, Cr 29%; shifts CrO₄ groups"}, {"frequency_cm-1": 206, "symmetry": "B2g", "area_percent_of_strongest": null, "kinetic_energy_and_motion": "O 50%, Cr 43%; shifts CrO₄ groups"}, {"frequency_cm-1": 262, "symmetry": "Ag", "area_percent_of_strongest": null, "kinetic_energy_and_motion": "O 91%; bends CrO₄ groups"}, {"frequency_cm-1": 271, "symmetry": "B1g", "area_percent_of_strongest": null, "kinetic_energy_and_motion": "O 96%; bends CrO₄ groups"}, {"frequency_cm-1": 280, "symmetry": "B3g", "area_percent_of_strongest": null, "kinetic_energy_and_motion": "O 98%; bends CrO₄ groups"}, {"frequency_cm-1": 282, "symmetry": "B2g", "area_percent_of_strongest": null, "kinetic_energy_and_motion": "O 90%; bends CrO₄ groups"}, {"frequency_cm-1": 313, "symmetry": "Ag", "area_percent_of_strongest": null, "kinetic_energy_and_motion": "O 78%, Cr 21%; bends CrO₄ groups"}, {"frequency_cm-1": 318, "symmetry": "B3g", "area_percent_of_strongest": null, "kinetic_energy_and_motion": "O 72%, Cr 27%; bends CrO₄ groups"}, {"frequency_cm-1": 319, "symmetry": "B1g", "area_percent_of_strongest": null, "kinetic_energy_and_motion": "O 70%, Cr 26%; bends CrO₄ groups"}, {"frequency_cm-1": 321, "symmetry": "B2g", "area_percent_of_strongest": null, "kinetic_energy_and_motion": "O 83%; bends CrO₄ groups"}, {"frequency_cm-1": 367, "symmetry": "Ag", "area_percent_of_strongest": null, "kinetic_energy_and_motion": "O 77%, Cr 20%; bends CrO₄ groups"}, {"frequency_cm-1": 379, "symmetry": "B2g", "area_percent_of_strongest": null, "kinetic_energy_and_motion": "O 83%; bends CrO₄ groups"}, {"frequency_cm-1": 646, "symmetry": "Ag", "area_percent_of_strongest": null, "kinetic_energy_and_motion": "O 74%, Cr 26%; stretches Cr–O antisymmetrically"}, {"frequency_cm-1": 657, "symmetry": "B2g", "area_percent_of_strongest": null, "kinetic_energy_and_motion": "O 74%, Cr 26%; stretches Cr–O antisymmetrically"}, {"frequency_cm-1": 683, "symmetry": "B1g", "area_percent_of_strongest": null, "kinetic_energy_and_motion": "O 71%, Cr 29%; stretches Cr–O antisymmetrically"}, {"frequency_cm-1": 687, "symmetry": "B3g", "area_percent_of_strongest": null, "kinetic_energy_and_motion": "O 71%, Cr 29%; stretches Cr–O antisymmetrically"}, {"frequency_cm-1": 707, "symmetry": "Ag", "area_percent_of_strongest": null, "kinetic_energy_and_motion": "O 71%, Cr 29%; stretches Cr–O antisymmetrically"}, {"frequency_cm-1": 729, "symmetry": "B2g", "area_percent_of_strongest": null, "kinetic_energy_and_motion": "O 75%, Cr 25%; stretches Cr–O antisymmetrically"}, {"frequency_cm-1": 769, "symmetry": "Ag", "area_percent_of_strongest": null, "kinetic_energy_and_motion": "O 98%; stretches Cr–O symmetrically"}, {"frequency_cm-1": 777, "symmetry": "B2g", "area_percent_of_strongest": null, "kinetic_energy_and_motion": "O 94%; stretches Cr–O"}], "optical_modes_by_where_symmetry_allows_them": {"Raman": "13Ag + 8B1g + 13B2g + 8B3g", "infrared": "12B1u + 7B2u + 12B3u", "neither Raman nor infrared": "8Au"}, "mean_electronic_permittivity_in_PBEsol": null}, "ground_state": {"method": "r²SCAN+U", "program": "dft", "energy_above_hull_meV_per_atom": 0, "magnetic_order": "ferrimagnetic", "kind_of_order_is_decided_in_this_method": false}, "notes_on_the_results": {"notes": ["Those differ slightly, which adds to the error of any difference between the runs, and can by itself fail a check.", "By the unsettled areas, the line of largest area, at 271 cm⁻¹ and of symmetry B1g, has an efficiency of 516 × 10⁻⁹ per cm and steradian, and 15% of the area of all the lines. Together, they have 3521 × 10⁻⁹ per cm and steradian.", "The line at 280 cm⁻¹ is 70% as strong as the strongest, so the calculation's error could make them change places.", "In the vibration at 271 cm⁻¹, with the largest move of an atom taken as 0.1 Å, the first-order changes of length include −0.09 to +0.09 Å for Ba–O (2.59 to 3.09 Å long, and changing most at 2.96).", "For the three strongest lines by the unsettled areas, the sites with at least 15% of the kinetic energy are: O3 (51%) and O2 (33%) in the B1g line at 271 cm⁻¹; O3 (52%) and O2 (32%) in the B3g line at 280 cm⁻¹; O3 (34%), O2 (33%) and O1 (24%) in the Ag line at 262 cm⁻¹. An element's sites are numbered in the structure's order.", "With a least direct gap of only 0.66 eV in PBEsol, the Raman strengths are rough, and in our test a gap of 1.2 eV gave ZnO the wrong strongest line. They grow fast as a gap narrows, so any error in the gap shows in them, and a laser of 2.33 eV that is near the real gap, or above it, gives other strengths, by resonance.", "The lowest frequency is too near zero to tell whether the crystal would distort, since for such a vibration a real one under 23 cm⁻¹ can't be told from an imaginary one.", "An imaginary mode, Au at 8i cm⁻¹, isn't Raman-active, and so isn't among the lines.", "Its harmonic spectrum, by frozen waves, leaves it unsettled whether any mode is imaginary. The lowest came out at 9i cm⁻¹ at q = (0, 0, 1/3).", "The remaining notes are on the crystal's structure and ground state.", "The magnetic order is undecided, since the lowest states are too close to rank with confidence.", "The gap depends on the order: in r²SCAN+U and on the same k-points, another state, with opposed spins and no net moment, has a gap that is 0.08 eV wider."]}, "run_times": {"this_property": ["r²SCAN+U finite-difference Γ-point phonons with their ground state (28 atoms, 36 k-points, spin-polarised): 1.8 h on 16 vCPUs (AMD EPYC).", "PBEsol single point (28 atoms, 24 k-points, spin-polarised): 46 s on 4 vCPUs (Intel Xeon).", "PBEsol DFPT Raman tensors and χ⁽²⁾ with their ground state (28 atoms, 36 k-points, 192-point k-mesh for the field's response in a reduced basis, spin-polarised): 1.7 h on 32 vCPUs (Intel Xeon).", "PBEsol single point (28 atoms, 24 k-points, spin-polarised): 2.0 min on 4 vCPUs (Intel Xeon).", "PBEsol single point (28 atoms, 80 k-points, spin-polarised): 41 s on 16 vCPUs (AMD EPYC).", "PBEsol single point with band energies, 2 runs (28 atoms, 80 k-points, spin-polarised): 47 s (bands at 15 k-points) and 5.8 min (bands at 97 k-points) on 16 vCPUs.", "Together these used 85 vCPU-hours."]}}